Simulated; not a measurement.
{"formula": "Sr3P4", "space_group": "Fdd2", "property": "infrared spectrum", "method": {"name": "r²SCAN+rVV10, from the harmonic vibrations at Γ and the Born charges, with the response to a field in r²SCAN", "program": "dft", "known_error": "In our tests of r²SCAN on 200 measured infrared and Raman lines of 41 crystals, half of the frequencies were within 1.6% and nine in ten within 7%, soft ones worst, but no intensity was compared with a measurement."}, "notes": ["By symmetry, the optical modes are 10A2, seen in Raman spectra alone; and 9A1 + 10B1 + 10B2, seen in both Raman and infrared spectra.", "Only a few kinds of bond are examined in naming a mode's motion, so it may also stretch others.", "The lines are at their harmonic, transverse frequencies. Stability away from Γ wasn't calculated. Intensities are areas, averaged over directions and for a mole of the formula as it's written. A relative one has the largest as 100, and is null where symmetry forbids the line. Brackets give the direction of the field that is absorbed. Only the main shares of the kinetic energy are given."], "caution": "Some of these results are doubtful; see the notes after them.", "values": {"infrared_active_lines": 29, "strongest_line_cm-1": 188, "its_intensity_km_per_mol": 286, "total_intensity_km_per_mol": 2215, "highest_polar_longitudinal_frequency_cm-1": 412, "lines": [{"frequency_cm-1": 78, "symmetry": "A2", "relative_intensity": null, "raman_active": true, "kinetic_energy": "Sr 80%, P 20%"}, {"frequency_cm-1": 80, "symmetry": "B1 (∥ a)", "relative_intensity": 8, "raman_active": true, "kinetic_energy": "Sr 97%"}, {"frequency_cm-1": 84, "symmetry": "B2 (∥ b)", "relative_intensity": 11, "raman_active": true, "kinetic_energy": "Sr 94%"}, {"frequency_cm-1": 90, "symmetry": "B2 (∥ b)", "relative_intensity": 0, "raman_active": true, "kinetic_energy": "Sr 73%, P 27%"}, {"frequency_cm-1": 99, "symmetry": "B1 (∥ a)", "relative_intensity": 0, "raman_active": true, "kinetic_energy": "Sr 86%"}, {"frequency_cm-1": 103, "symmetry": "A2", "relative_intensity": null, "raman_active": true, "kinetic_energy": "Sr 79%, P 21%"}, {"frequency_cm-1": 104, "symmetry": "A1 (∥ c)", "relative_intensity": 2, "raman_active": true, "kinetic_energy": "Sr 93%"}, {"frequency_cm-1": 111, "symmetry": "B2 (∥ b)", "relative_intensity": 2, "raman_active": true, "kinetic_energy": "Sr 97%"}, {"frequency_cm-1": 116, "symmetry": "A2", "relative_intensity": null, "raman_active": true, "kinetic_energy": "Sr 90%"}, {"frequency_cm-1": 117, "symmetry": "A1 (∥ c)", "relative_intensity": 6, "raman_active": true, "kinetic_energy": "Sr 82%, P 18%"}, {"frequency_cm-1": 118, "symmetry": "B1 (∥ a)", "relative_intensity": 0, "raman_active": true, "kinetic_energy": "Sr 85%"}, {"frequency_cm-1": 125, "symmetry": "B1 (∥ a)", "relative_intensity": 16, "raman_active": true, "kinetic_energy": "Sr 92%"}, {"frequency_cm-1": 125, "symmetry": "A1 (∥ c)", "relative_intensity": 9, "raman_active": true, "kinetic_energy": "Sr 87%"}, {"frequency_cm-1": 136, "symmetry": "B2 (∥ b)", "relative_intensity": 21, "raman_active": true, "kinetic_energy": "P 84%, Sr 16%"}, {"frequency_cm-1": 148, "symmetry": "B2 (∥ b)", "relative_intensity": 1, "raman_active": true, "kinetic_energy": "Sr 83%, P 17%"}, {"frequency_cm-1": 154, "symmetry": "A2", "relative_intensity": null, "raman_active": true, "kinetic_energy": "Sr 100%"}, {"frequency_cm-1": 158, "symmetry": "B1 (∥ a)", "relative_intensity": 42, "raman_active": true, "kinetic_energy": "P 85%, Sr 15%"}, {"frequency_cm-1": 181, "symmetry": "A1 (∥ c)", "relative_intensity": 74, "raman_active": true, "kinetic_energy": "P 66%, Sr 34%"}, {"frequency_cm-1": 184, "symmetry": "B1 (∥ a)", "relative_intensity": 73, "raman_active": true, "kinetic_energy": "P 82%, Sr 18%", "motion": "shifts P₄ groups"}, {"frequency_cm-1": 188, "symmetry": "B2 (∥ b)", "relative_intensity": 100, "raman_active": true, "kinetic_energy": "P 66%, Sr 34%"}, {"frequency_cm-1": 189, "symmetry": "A2", "relative_intensity": null, "raman_active": true, "kinetic_energy": "P 69%, Sr 31%"}, {"frequency_cm-1": 193, "symmetry": "B1 (∥ a)", "relative_intensity": 55, "raman_active": true, "kinetic_energy": "P 81%, Sr 19%", "motion": "turns P₄ groups"}, {"frequency_cm-1": 195, "symmetry": "A1 (∥ c)", "relative_intensity": 21, "raman_active": true, "kinetic_energy": "P 81%, Sr 19%"}, {"frequency_cm-1": 198, "symmetry": "B2 (∥ b)", "relative_intensity": 1, "raman_active": true, "kinetic_energy": "P 89%"}, {"frequency_cm-1": 206, "symmetry": "A2", "relative_intensity": null, "raman_active": true, "kinetic_energy": "P 95%", "motion": "bends P₄ groups"}, {"frequency_cm-1": 215, "symmetry": "A1 (∥ c)", "relative_intensity": 91, "raman_active": true, "kinetic_energy": "P 88%"}, {"frequency_cm-1": 219, "symmetry": "B2 (∥ b)", "relative_intensity": 82, "raman_active": true, "kinetic_energy": "P 82%, Sr 18%"}, {"frequency_cm-1": 223, "symmetry": "A2", "relative_intensity": null, "raman_active": true, "kinetic_energy": "P 96%", "motion": "bends P₄ groups"}, {"frequency_cm-1": 224, "symmetry": "B1 (∥ a)", "relative_intensity": 1, "raman_active": true, "kinetic_energy": "P 86%"}, {"frequency_cm-1": 242, "symmetry": "A2", "relative_intensity": null, "raman_active": true, "kinetic_energy": "P 90%", "motion": "bends P₄ groups"}, {"frequency_cm-1": 247, "symmetry": "A1 (∥ c)", "relative_intensity": 4, "raman_active": true, "kinetic_energy": "P 96%", "motion": "bends P₄ groups"}, {"frequency_cm-1": 250, "symmetry": "B1 (∥ a)", "relative_intensity": 5, "raman_active": true, "kinetic_energy": "P 96%", "motion": "bends P₄ groups"}, {"frequency_cm-1": 257, "symmetry": "B2 (∥ b)", "relative_intensity": 0, "raman_active": true, "kinetic_energy": "P 95%", "motion": "bends P₄ groups"}, {"frequency_cm-1": 317, "symmetry": "A2", "relative_intensity": null, "raman_active": true, "kinetic_energy": "P 100%", "motion": "stretches P–P"}, {"frequency_cm-1": 319, "symmetry": "A1 (∥ c)", "relative_intensity": 3, "raman_active": true, "kinetic_energy": "P 99%", "motion": "stretches P–P"}, {"frequency_cm-1": 396, "symmetry": "B2 (∥ b)", "relative_intensity": 44, "raman_active": true, "kinetic_energy": "P 100%", "motion": "stretches P–P"}, {"frequency_cm-1": 403, "symmetry": "B1 (∥ a)", "relative_intensity": 82, "raman_active": true, "kinetic_energy": "P 99%", "motion": "stretches P–P"}, {"frequency_cm-1": 403, "symmetry": "A2", "relative_intensity": null, "raman_active": true, "kinetic_energy": "P 99%", "motion": "stretches P–P"}, {"frequency_cm-1": 407, "symmetry": "A1 (∥ c)", "relative_intensity": 17, "raman_active": true, "kinetic_energy": "P 99%", "motion": "stretches P–P"}]}, "structure": {"cell": {"a": 14.26, "b": 17.33, "c": 5.833}, "sites": [["Sr", "8a", 0, 0, 0], ["Sr", "16b", 0.0022, 0.1684, 0.5048], ["P", "16b", 0.0808, 0.4988, 1.002], ["P", "16b", 0.0915, 0.1726, 0.9948]], "relaxed_in": "r²SCAN+rVV10", "starting_structure": "a measured one from the Crystallography Open Database"}, "ground_state": {"method": "r²SCAN+rVV10", "program": "dft", "energy_above_hull_meV_per_atom": 0, "magnetic_order": "none"}, "notes_on_the_results": {"notes": ["The second strongest line, at 215 cm⁻¹, is 91% as strong as the strongest, so a small error could make them change places.", "The Born charges, as means over directions and each element's atoms, are 2.32 for Sr and −1.74 for P. A line's dipole needn't follow from the mean Born charges, since their principal values run from 1.17 to 2.78 for Sr and from −3.41 to 0.29 for P.", "The remaining notes are on the crystal's structure and ground state.", "At its size, the gap in r²SCAN+rVV10 is typically 20 to 40% too narrow, by our tests, and can be under half the real one."]}, "run_times": {"this_property": ["r²SCAN+rVV10 finite-difference Γ-point phonons with their ground state (14 atoms, 81 k-points): 2.1 min on 16 vCPUs (AMD EPYC).", "r²SCAN DFPT permittivity and Born charges with their ground state (14 atoms, 81 k-points, further k-points of its own for the field's response): 36 s on 16 vCPUs (AMD EPYC).", "Together these used 43 vCPU-minutes."]}}